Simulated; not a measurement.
{"formula": "Ag2MgSiS4", "space_group": "I-4", "property": "elastic stiffness", "method": {"name": "r²SCAN, from the stresses under strains of about 1% with the atoms relaxed, at 0 K", "program": "dft", "known_error": "In our tests of r²SCAN on semiconductors and insulators without moments, the bulk modulus was typically 6% from the measured one (167 crystals), and the shear modulus 4%, mostly too high (57)."}, "notes": ["The constants are the independent ones, in Voigt's notation, with x along a and y in the plane of a and b.", "The first three moduli are a polycrystal's, as Hill's means of Reuss's and Voigt's bounds, and they give the sound speeds and the Debye temperature. The hydrostatic bulk modulus is a single crystal's, in the limit of zero pressure. The minimum conductivity is Cahill's estimate of what vibrations alone would carry in the same solid fully disordered, at high temperature, and isn't the crystal's.", "An elastically stable crystal can still have unstable vibrations.", "The remaining notes are on the crystal's structure and ground state.", "r²SCAN puts Cu's and Ag's filled d levels too high, so such a compound's gap is typically 0.6 to 1.1 eV too narrow, and can close."], "values": {"bulk_modulus_GPa": 62.8, "shear_modulus_GPa": 16.8, "young_modulus_GPa": 46.4, "poisson_ratio": 0.38, "elastically_stable": true, "elastic_constants_GPa": {"C11": 79.9, "C12": 55.0, "C13": 55.0, "C33": 75.7, "C44": 19.7, "C66": 25.4, "C16": 0.5}, "density_g_per_cm3": 3.8, "hydrostatic_bulk_modulus_GPa": 62.8, "bulk_modulus_bounds_GPa": [62.8, 62.8], "shear_modulus_bounds_GPa": [16.0, 17.7], "universal_anisotropy_index": 0.51, "bulk_over_shear_modulus": 3.73, "young_moduli_along_x_y_z_GPa": [34.3, 34.3, 30.9], "linear_compressibilities_along_x_y_z_per_TPa": [4.97, 4.97, 5.98], "longitudinal_sound_speed_km_per_s": 4.74, "transverse_sound_speed_km_per_s": 2.11, "mean_sound_speed_km_per_s": 2.38, "debye_temperature_K": 254, "minimum_lattice_thermal_conductivity_W_per_m_K": 0.64}, "structure": {"cell": {"a": 5.713, "c": 10.619}, "sites": [["Ag", "2a", 0, 0, 0], ["Ag", "2c", 0, 0.5, 0.25], ["Mg", "2b", 0, 0, 0.5], ["Si", "2d", 0, 0.5, 0.75], ["S", "8g", 0.2089, 0.276, 0.6348]], "relaxed_in": "r²SCAN", "starting_structure": "a calculated one from the Alexandria database"}, "ground_state": {"method": "r²SCAN", "program": "dft", "energy_above_hull_meV_per_atom": 6, "magnetic_order": "none"}, "run_times": {"this_property": ["r²SCAN relaxation in a fixed cell for the elastic constants, 4 runs (8 atoms, 5×5×5 k-mesh): from 13 s (5 steps) to 63 s (7 steps) on 16 vCPUs, summing to 2.0 min.", "r²SCAN relaxation in a fixed cell for the elastic constants (8 atoms, 5×5×5 k-mesh, 1 step): 9 s on 4 vCPUs (AMD EPYC).", "Together these used 33 vCPU-minutes."]}}